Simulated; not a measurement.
{"formula": "Ru2B3", "space_group": "P6_3/mmc", "property": "lattice thermal conductivity", "of": {"temperature_K": 600}, "method": {"name": "the phonons' Boltzmann equation with three-phonon, four-phonon and isotope scattering but none by electrons, and wave-like tunnelling between branches, on forces from r²SCAN", "program": "The DFT code, phono3py 4.13 and FourPhonon 1.3, with our own scripts for the force constants", "known_error": "In our test on six metals, against the lattice's part in published calculations that have the electrons' scattering, three came within 15% and three were about 2 to 4 times too high, and four carbides and nitrides that we checked for their high values were 4 to 9 times too high."}, "notes": ["The conductivity is a mean over directions, for the perfect lattice as it is at 0 K, whether or not that survives to this temperature.", "The force constants were fitted to the forces in 68 randomly displaced supercells, without the long-range forces of Born charges, which need a gap.", "In r²SCAN the crystal has no gap, or one of under 0.1 eV. Heat that electrons carry, which is most of a good metal's, is left out, and so is their scattering of phonons. In our test, InAs, InSb and black phosphorus, whose calculated gaps are under 0.1 eV, came within 13% of their measured conductivities. Cu, TiC and θ-TaN came within 15% of the lattice's part in published calculations that have that scattering, but W was 4 times as high. Al was about 2 to 3.5 times as high as published even without it.", "The strongest bonds set the cubic forces' share, which says little of a loosely held atom.", "The carriers' medians are weighted by the heat that each mode carries, and that of the free path needn't be the product of the other two. These medians follow whichever modes still carry the heat, so more scattering can raise them.", "Branches are counted from the lowest at each wavevector.", "The phonons' mesh has 867 wavevectors, and a listed mode's share of the heat is that of all its equivalent wavevectors together. The modes nearest Γ also stand for the longer waves that the mesh misses, so their shares, and those of the lowest frequencies, depend on the mesh.", "Tunnelling between branches is in the conductivity, and is left out of the shares of the heat and of the medians. Tunnelling isn't calculated again for any figure in grains, with one isotope or without four-phonon scattering.", "The grains' walls are taken to scatter every phonon.", "The heat capacity and the diffusivity too are the vibrations' alone.", "The supercells' electrons are smeared by 0.2 eV, which weakens any anomaly that comes from the Fermi surface.", "Wavevectors q are in the reciprocal axes of the conventional cell."], "values": {"conductivity_W_per_m_K": 40, "conductivity_by_axis_W_per_m_K": {"a": 41, "b": 41, "c": 39}, "isotopically_pure_conductivity_W_per_m_K": 48, "conductivity_in_100_nm_grains_W_per_m_K": 25, "lattice_thermal_diffusivity_mm2_per_s": 10, "isochoric_heat_capacity_MJ_per_m3_K": 3.96, "heat_carriers": {"median_free_path_nm": 50, "median_speed_km_per_s": 3.8, "median_lifetime_ps": 13, "percent_of_heat_capacity_that_carries_half_the_heat": 3.6}, "frequency_below_which_heat_is_carried_cm-1": {"50%": 163, "90%": 240}, "percent_of_heat_by_frequency_cm-1": {"0 to 100": 18, "100 to 150": 23, "150 to 200": 35, "200 to 250": 16, "250 to 300": 6, "over 300": 2}, "percent_of_heat_by_branch": {"1": 17, "2": 15, "3": 13, "4": 8, "5": 15, "6": 7, "7 to 30": 24}, "modes_that_carry_the_most_heat": [{"branch": 5, "at": "q = (1/17, 0, 1/3)", "equivalent_wavevectors": 12, "frequency_cm-1": 101, "speed_km_per_s": 8.5, "lifetime_ps": 18, "percent_of_heat": 3.4}, {"branch": 3, "at": "q = (1/17, 0, 0)", "equivalent_wavevectors": 6, "frequency_cm-1": 59, "speed_km_per_s": 7.4, "lifetime_ps": 46, "percent_of_heat": 3.2}, {"branch": 5, "at": "q = (2/17, 1/17, 1/3)", "equivalent_wavevectors": 24, "frequency_cm-1": 162, "speed_km_per_s": 6.2, "lifetime_ps": 16, "percent_of_heat": 2.3}, {"branch": 5, "at": "q = (1/17, 1/17, 1/3)", "equivalent_wavevectors": 12, "frequency_cm-1": 126, "speed_km_per_s": 7.4, "lifetime_ps": 20, "percent_of_heat": 2.2}, {"branch": 5, "at": "q = (2/17, 0, 1/3)", "equivalent_wavevectors": 12, "frequency_cm-1": 137, "speed_km_per_s": 7.1, "lifetime_ps": 19, "percent_of_heat": 1.8}, {"branch": 2, "at": "q = (1/17, 0, 1/3)", "equivalent_wavevectors": 12, "frequency_cm-1": 59, "speed_km_per_s": 4.9, "lifetime_ps": 29, "percent_of_heat": 1.8}, {"branch": 8, "at": "q = (1/17, 0, 1/3)", "equivalent_wavevectors": 12, "frequency_cm-1": 171, "speed_km_per_s": 6.9, "lifetime_ps": 22, "percent_of_heat": 1.8}, {"branch": 5, "at": "q = (0, 0, 1/3)", "equivalent_wavevectors": 2, "frequency_cm-1": 86, "speed_km_per_s": 9.5, "lifetime_ps": 32, "percent_of_heat": 1.7}], "heat_capacity_weighted_anharmonic_linewidth_percent_of_frequency": 0.64, "cubic_forces_at_classical_thermal_displacements_percent_of_harmonic": 18, "four_phonon_percent_of_heat_carrying_phonons_scattering": 6, "tunnelling_percent_of_conductivity": 1}, "structure": {"cell": {"a": 2.907, "c": 12.769}, "sites": [["Ru", "4f", "1/3", "2/3", 0.64], ["B", "2c", "1/3", "2/3", 0.25], ["B", "4f", "1/3", "2/3", 0.0307]], "relaxed_in": "r²SCAN", "starting_structure": "a measured one from the Crystallography Open Database"}, "ground_state": {"method": "r²SCAN", "program": "dft", "energy_above_hull_meV_per_atom": 0, "magnetic_order": "none"}, "notes_on_the_results": {"notes": ["The conductivity would be 7% higher without four-phonon scattering, and 4% lower in the relaxation-time approximation.", "Our own correction for the longest sound waves, which phono3py's mesh samples poorly, gives 6% of the conductivity.", "A separate calculation of its harmonic spectrum, by frozen waves, found no imaginary mode at its own wavevectors."]}, "run_times": {"this_property": ["Drawing of randomly displaced supercells: 1 s on 4 vCPUs (AMD EPYC).", "r²SCAN single point, 72 runs: from 6 s (30 atoms, 50 k-points) to 1.9 min (50 atoms, 105 k-points) on 16 vCPUs, summing to 28 min.", "phono3py and FourPhonon, phonon Boltzmann transport with three-phonon scattering and randomly sampled four-phonon processes, after a fit of force constants to given forces (10 atoms, 867 three-phonon q-points): 2.8 min on 16 vCPUs (Intel Xeon).", "Together these used 8.3 vCPU-hours."]}}